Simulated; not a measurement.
{"formula": "LaRu2", "space_group": "Fd-3m", "property": "phonon-limited electrical resistivity", "method": {"name": "An attempt at harmonic phonons and their coupling to each spin's electrons by linear response in PBEsol, without spin–orbit coupling", "program": "dft", "known_error": "It leaves out magnons and disorder of the spins, and in our tests it gave 0.24 to 0.79 times the measured resistivities of seven magnets that are ordered at 300 K, and Fe's current a polarisation of 21%, against 77% measured in a film (arXiv:2412.20531)."}, "notes": ["It's in PBEsol since we don't run r²SCAN's linear response on magnets.", "The remaining notes are on the crystal's structure and ground state.", "A real form can lie above another if it is made at high pressure or temperature. DFT can also misrank two forms, as r²SCAN puts rutile above anatase, and hcp Co above bcc."], "caution": "The crystal's structure or ground state is in some doubt; see the notes after the results.", "values": {"resistivity_300K_microohm_cm": null}, "structure": {"origin_choice": 2, "cell": {"a": 7.69}, "sites": [["La", "8a", 0.125, 0.125, 0.125], ["Ru", "16d", 0.5, 0.5, 0.5]], "relaxed_in": "r²SCAN", "starting_structure": "a measured one from the Crystallography Open Database"}, "ground_state": {"method": "r²SCAN", "program": "dft", "energy_above_hull_meV_per_atom": 62, "magnetic_order": "antiferromagnetic", "kind_of_order_is_decided_in_this_method": false}, "notes_on_the_results": {"notes": ["No value is given. PBEsol loses its moments, so the response would be of another state than the ground state's. Either state may be the real one.", "The remaining notes are on the crystal's structure and ground state.", "Another structure of this formula, one built by analogy with a form of LaOs₂, in space group P6_3/mmc, lies 25 meV per atom below the crystal.", "The magnetic order is undecided, since the lowest states are too close to rank with confidence. DFT often gives a metal weak moments that the real one lacks, so this one's may not be real.", "In its magnetic order, a distortion strains the crystal by up to 2.2%, which is averaged out in the structure that is given.", "The ground state leaves out spin–orbit coupling, which is strong on Ru, and can change or remove the moments, and with them the order and any gap."]}, "run_times": {"this_property": ["PBEsol single point, 2 runs (12 atoms): 6 s (49 k-points, spin-polarised) and 10 s (500 k-points) on 4 vCPUs (AMD EPYC).", "PBEsol single point (12 atoms, 500 k-points, spin-polarised): 13 s on 16 vCPUs (AMD EPYC).", "PBEsol relaxation (12 atoms, 196 k-points, 7 steps): 16 s on 4 vCPUs (AMD EPYC).", "Together these used 5.6 vCPU-minutes."]}}